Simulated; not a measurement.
{"series": "Binding of CHN₄⁻, to give M(II) with 1 × tetrazolate, at a net charge of +1", "what_changes": "the element M", "about": "These values are gathered from the members' own records, and the series may have further members that aren't given here. A pair of members is compared in the methods that have both. The methods disagree on it if two put it in opposite orders, each by more than any stated margin, and it's otherwise too close to tell if one is within that margin. Signs are counted likewise. A percentage is null where the mean size is within the margin. Agreement between methods doesn't show that they're right.", "quantities": [{"quantity": "log₁₀ K of binding, with 12 outer waters", "methods_and_checks": ["Single points in def2-TZVPD and SMD water, with any CCSD(T) in a local approximation (DLPNO) and near its basis limit, on B3LYP-D4's structures and vibrations of the lowest forms that a learned potential proposed, at 25 °C. Any CCSD(T) has ωB97M-V's outer waters. All methods share their arrangements, which scatter by about 6 kJ/mol a solute, so small differences between members may be chance. Against 553 binding constants that were measured, or follow from measured constants, ωB97M-V's values with 12 outer waters were 2.5 powers of ten off on average (50% of their mean size), with a mean error of +1.8. The other methods' average misses were: PBE0-D3(BJ) 3.3, r²SCAN-D4 2.9, CCSD(T) 2.5 (on 131). Between like-charged cases that differ only in the ion or the ligand, the 2741 changes were off by 67% of their measured mean size, and 92% of the 1754 of a power of ten or more had the right sign. Within one oxidation state, the 2708 changes were off by 67% of their measured mean size, and 92% of the 1736 of a power of ten or more had the right sign. The check of ωB97M-V, whose marks were 2 powers of ten, 50% and 85%, was missed."], "members": [{"member": "Co", "note": "[Co(H₂O)₆]²⁺ + CHN₄⁻ ⇌ [Co(CHN₄)(H₂O)₅]⁺ + H₂O.", "ωB97M-V": 4.5, "PBE0-D3(BJ)": 4.8, "r²SCAN-D4": 5.2}, {"member": "Ni", "note": "[Ni(H₂O)₆]²⁺ + CHN₄⁻ ⇌ [Ni(CHN₄)(H₂O)₅]⁺ + H₂O.", "ωB97M-V": 3.5, "PBE0-D3(BJ)": 3.5, "r²SCAN-D4": 3.9}, {"member": "Cu", "note": "[Cu(H₂O)₆]²⁺ + CHN₄⁻ ⇌ [Cu(CHN₄)(H₂O)₄]⁺ + 2 H₂O.", "ωB97M-V": 4.1, "PBE0-D3(BJ)": 6.6, "r²SCAN-D4": 5.8}, {"member": "Zn", "note": "[Zn(H₂O)₆]²⁺ + CHN₄⁻ ⇌ [Zn(CHN₄)(H₂O)₅]⁺ + H₂O.", "ωB97M-V": 5.1, "PBE0-D3(BJ)": 4.9, "r²SCAN-D4": 4.9, "CCSD(T)": 5.0}], "agreement": {"margin": 0.5, "all methods": {"on_each_member's_sign": {"agree": 4, "disagree": 0}, "on_each_pair's_order": {"agree": 3, "disagree": 1, "too_close_to_tell": 2}}, "PBE0-D3(BJ) against ωB97M-V": {"on_each_member's_sign": {"agree": 4, "disagree": 0}, "on_each_pair's_order": {"agree": 3, "disagree": 1, "too_close_to_tell": 2}, "mean_difference": 0.65, "mean_absolute_difference_as_percent_of_the_mean_size": 17.4, "mean_absolute_difference_in_changes_between_members_as_percent_of_their_mean_size": 161.5}, "r²SCAN-D4 against ωB97M-V": {"on_each_member's_sign": {"agree": 4, "disagree": 0}, "on_each_pair's_order": {"agree": 3, "disagree": 1, "too_close_to_tell": 2}, "mean_difference": 0.65, "mean_absolute_difference_as_percent_of_the_mean_size": 17.4, "mean_absolute_difference_in_changes_between_members_as_percent_of_their_mean_size": 115.4}}}, {"quantity": "log₁₀ K of binding, with no outer waters", "methods_and_checks": ["Single points in def2-TZVPD and SMD water, with any CCSD(T) in a local approximation (DLPNO) and near its basis limit, on B3LYP-D4's structures and vibrations of the lowest forms that a learned potential proposed, at 25 °C. Each species' form was chosen by ωB97M-V, allowing for outer waters, and so needn't be its lowest without them, or in another method. Against 553 binding constants that were measured, or follow from measured constants, ωB97M-V's values with no outer waters were 9.3 powers of ten off on average (185% of their mean size), with a mean error of +9.3. The other methods' average misses were: PBE0-D3(BJ) 10.0, r²SCAN-D4 10.1, LC-ωPBE-D3(BJ) 10.4, CCSD(T) 9.1 (on 188). Between like-charged cases that differ only in the ion or the ligand, the 2741 changes were off by 121% of their measured mean size, and 93% of the 1754 of a power of ten or more had the right sign. Within one oxidation state, the 2708 changes were off by 120% of their measured mean size, and 93% of the 1736 of a power of ten or more had the right sign. The check of ωB97M-V, whose marks were 2 powers of ten, 50% and 85%, was missed."], "members": [{"member": "Co", "note": "[Co(H₂O)₆]²⁺ + CHN₄⁻ ⇌ [Co(CHN₄)(H₂O)₅]⁺ + H₂O.", "ωB97M-V": 5.7, "PBE0-D3(BJ)": 6.6, "r²SCAN-D4": 6.6, "LC-ωPBE-D3(BJ)": 6.7}, {"member": "Ni", "note": "[Ni(H₂O)₆]²⁺ + CHN₄⁻ ⇌ [Ni(CHN₄)(H₂O)₅]⁺ + H₂O.", "ωB97M-V": 7.1, "PBE0-D3(BJ)": 8.1, "r²SCAN-D4": 8.2, "LC-ωPBE-D3(BJ)": 8.5}, {"member": "Cu", "note": "[Cu(H₂O)₆]²⁺ + CHN₄⁻ ⇌ [Cu(CHN₄)(H₂O)₄]⁺ + 2 H₂O.", "ωB97M-V": 9.0, "PBE0-D3(BJ)": 10.7, "r²SCAN-D4": 10.6, "LC-ωPBE-D3(BJ)": 11.7}, {"member": "Zn", "note": "[Zn(H₂O)₆]²⁺ + CHN₄⁻ ⇌ [Zn(CHN₄)(H₂O)₅]⁺ + H₂O.", "ωB97M-V": 4.9, "PBE0-D3(BJ)": 5.6, "r²SCAN-D4": 5.1, "LC-ωPBE-D3(BJ)": 5.9, "CCSD(T)": 4.7}], "agreement": {"margin": 0.5, "all methods": {"on_each_member's_sign": {"agree": 4, "disagree": 0}, "on_each_pair's_order": {"agree": 6, "disagree": 0}}, "PBE0-D3(BJ) against ωB97M-V": {"on_each_member's_sign": {"agree": 4, "disagree": 0}, "on_each_pair's_order": {"agree": 6, "disagree": 0}, "mean_difference": 1.07, "mean_absolute_difference_as_percent_of_the_mean_size": 16.1, "mean_absolute_difference_in_changes_between_members_as_percent_of_their_mean_size": 22.6}, "r²SCAN-D4 against ωB97M-V": {"on_each_member's_sign": {"agree": 4, "disagree": 0}, "on_each_pair's_order": {"agree": 6, "disagree": 0}, "mean_difference": 0.95, "mean_absolute_difference_as_percent_of_the_mean_size": 14.2, "mean_absolute_difference_in_changes_between_members_as_percent_of_their_mean_size": 32.1}, "LC-ωPBE-D3(BJ) against ωB97M-V": {"on_each_member's_sign": {"agree": 4, "disagree": 0}, "on_each_pair's_order": {"agree": 6, "disagree": 0}, "mean_difference": 1.52, "mean_absolute_difference_as_percent_of_the_mean_size": 22.8, "mean_absolute_difference_in_changes_between_members_as_percent_of_their_mean_size": 40.1}}}, {"quantity": "the product's shortest bond from the centre to that ligand, in Å", "methods_and_checks": ["B3LYP-D4 in C-PCM water, with no outer waters. Each species' form was chosen by ωB97M-V, allowing for outer waters, and so needn't be its lowest without them, or in another method."], "members": [{"member": "Co", "note": "In [Co(CHN₄)(H₂O)₅]⁺.", "B3LYP-D4": 2.075}, {"member": "Ni", "note": "In [Ni(CHN₄)(H₂O)₅]⁺.", "B3LYP-D4": 2.026}, {"member": "Cu", "note": "In [Cu(CHN₄)(H₂O)₄]⁺.", "B3LYP-D4": 1.954}, {"member": "Zn", "note": "In [Zn(CHN₄)(H₂O)₅]⁺.", "B3LYP-D4": 2.064}]}]}